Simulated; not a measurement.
{"formula": "C26H37ClO6SSi", "space_group": "P1", "property": "effective masses", "method": {"name": "r²SCAN+rVV10 without spin–orbit coupling or phonons, as the bare bands' conductivity masses, averaged over each edge's carriers at 300 K", "program": "The DFT code and BoltzTraP2 26.3.1"}, "notes": ["A carrier's mass is the harmonic mean over directions.", "The distance to the next band is the least at one k-point, among the states within 0.1 eV of the edge.", "A density-of-states mass gives the effective density of states at 300 K, and can lie under the conductivity mass where a band isn't parabolic.", "Values are capped at 50 mₑ. A heavier mass is only rough, and the interpolation's noise can make it far too light.", "Coordinates of k are in the reciprocal axes of the conventional cell.", "The remaining notes are on the crystal's structure and ground state.", "In a crystal of molecules, the gap in r²SCAN+rVV10 was typically 35 to 45% narrower than by G₀W₀ in our tests."], "values": {"electron_mass_mₑ": 34, "electron_masses_by_direction_mₑ": {"along a": 12, "at 10° from b": "over 50", "at 10° from the normal to the ab plane": "over 50"}, "electron_density_of_states_mass_mₑ": 12, "effective_density_of_conduction_states_at_300_K_per_cm3": 1.1e+21, "conduction_bottom_at": "zone-boundary point k = (0.5, 0, 0)", "distance_to_the_next_conduction_band_eV": 0.6, "hole_mass_mₑ": 20, "hole_masses_by_direction_mₑ": {"at 8° from a": 8.5, "at 8° from the normal to the ab plane": 33, "at 2° from b": "over 50"}, "hole_density_of_states_mass_mₑ": 12, "effective_density_of_valence_states_at_300_K_per_cm3": 1e+21, "valence_top_at": "Γ", "distance_to_the_next_valence_band_eV": 0.18}, "structure": {"cell": {"a": 8.105, "b": 8.326, "c": 10.372, "alpha": 95.05, "beta": 109.64, "gamma": 91.38}, "sites": [["H", "1a", 0, 0, 0], ["H", "1a", -0.0199, 0.0014, 0.3726], ["H", "1a", 0.0133, 0.9143, 0.6055], ["H", "1a", 0.048, 0.6495, 0.6397], ["H", "1a", 0.0525, 0.4663, 0.8261], ["H", "1a", 0.0881, 0.5713, 0.4893], ["H", "1a", 0.0989, 0.2611, 0.8083], ["H", "1a", 0.1647, 0.7843, 0.2836], ["H", "1a", 0.1829, 0.8239, 0.1267], ["H", "1a", 0.2243, 0.1458, 0.2529], ["H", "1a", 0.2594, 0.4449, 0.703], ["H", "1a", 0.2398, 0.8664, 0.5148], ["H", "1a", 0.3103, 0.0667, 0.7182], ["H", "1a", 0.3352, 0.2394, 0.0651], ["H", "1a", 0.3737, -0.0224, 0.4464], ["H", "1a", 0.4206, 0.2282, 0.3825], ["H", "1a", 0.4691, 0.8843, 0.5975], ["H", "1a", 0.4692, 0.7869, 0.323], ["H", "1a", 0.4673, 0.6356, 0.7793], ["H", "1a", 0.5121, 0.3048, 0.7573], ["H", "1a", 0.5315, 0.3014, 0.1995], ["H", "1a", 0.546, 0.2562, 0.5997], ["H", "1a", 0.6215, 0.1296, 0.7329], ["H", "1a", 0.7017, 0.6423, 0.6755], ["H", "1a", 0.6778, 0.0934, 0.3123], ["H", "1a", 0.7494, 0.258, 0.4414], ["H", "1a", 0.7681, 0.9876, 0.1072], ["H", "1a", 0.7748, 0.4015, 0.0655], ["H", "1a", 0.7692, 0.2123, 0.9683], ["H", "1a", 0.7932, 0.892, 0.4945], ["H", "1a", 0.8219, 0.2498, 0.2984], ["H", "1a", 0.8358, 0.393, 0.9154], ["H", "1a", 0.862, 0.0555, 0.6238], ["H", "1a", 0.8918, 0.5136, 0.516], ["H", "1a", 0.8987, 0.3289, 0.7014], ["H", "1a", 0.9712, 0.8205, 0.7906], ["H", "1a", 0.9473, 0.6122, 0.0563], ["Si", "1a", 0.15, 0.2229, 0.5316], ["C", "1a", 0.0326, 0.5417, 0.5674], ["C", "1a", 0.039, 0.3613, 0.751], ["C", "1a", 0.0756, 0.5874, 0.1249], ["C", "1a", 0.1231, 0.402, 0.6451], ["C", "1a", 0.1183, 0.4354, 0.146], ["C", "1a", 0.1975, 0.7298, 0.1957], ["C", "1a", 0.2868, 0.2545, 0.3215], ["C", "1a", 0.2983, 0.3906, 0.2353], ["C", "1a", 0.3395, 0.1036, 0.6284], ["C", "1a", 0.3556, 0.9495, 0.542], ["C", "1a", 0.3905, 0.6877, 0.2515], ["C", "1a", 0.4, 0.5385, 0.3279], ["C", "1a", 0.4026, 0.341, 0.1396], ["C", "1a", 0.4324, 0.4769, 0.0621], ["C", "1a", 0.4772, 0.6473, 0.1421], ["C", "1a", 0.5141, 0.2049, 0.6825], ["C", "1a", 0.5859, 0.7116, 0.8281], ["C", "1a", 0.6081, 0.8081, 0.9501], ["C", "1a", 0.7179, 0.7163, 0.7708], ["C", "1a", 0.7564, 0.9119, 0.0137], ["C", "1a", 0.7903, 0.1763, 0.3704], ["C", "1a", 0.8375, 0.33, 0.0038], ["C", "1a", 0.8675, 0.8181, 0.834], ["C", "1a", 0.8855, 0.9174, 0.9536], ["C", "1a", 0.902, -0.0192, 0.5486], ["C", "1a", 0.9476, 0.0836, 0.4488], ["O", "1a", 0.0128, 0.3017, 0.0859], ["O", "1a", 0.1907, 0.3069, 0.4055], ["O", "1a", 0.2733, 0.7657, 0.9158], ["O", "1a", 0.4371, 0.4547, 0.9469], ["O", "1a", 0.4622, 0.9577, 0.111], ["O", "1a", 0.4862, 0.5369, 0.4478], ["S", "1a", 0.4399, 0.8087, 0.0225], ["Cl", "1a", 0.71, 0.6466, 0.2334]], "relaxed_in": "r²SCAN+rVV10", "starting_structure": "a measured one from the Crystallography Open Database"}, "ground_state": {"method": "r²SCAN+rVV10", "program": "dft", "energy_above_hull_meV_per_atom": 223, "magnetic_order": "none"}, "notes_on_the_results": {"notes": ["Electrons, whose edge lies at the zone-boundary point k = (0.5, 0, 0): 12.2 mₑ along a, 250 at 10° from b and 340 at 10° from the normal to the ab plane, with a harmonic mean of 33.8. Their density-of-states mass, with all bands and valleys, is 12.3 mₑ. At the edge's own wavevector, the next band lies 0.62 eV higher. Among the states within 0.1 eV of the edge, that vertical distance falls to about 0.60 eV.", "Holes, whose edge lies at Γ: 8.48 mₑ at 8° from a, 33.4 at 8° from the normal to the ab plane and 290 at 2° from b, with a harmonic mean of 19.8. Their density-of-states mass, with all bands and valleys, is 11.8 mₑ. At the edge's own wavevector, the next band lies 0.28 eV lower. Among the states within 0.1 eV of the edge, that vertical distance falls to about 0.18 eV.", "The remaining notes are on the crystal's structure and ground state.", "Its volume ends 5% smaller than in the measured structure from which it began. The calculation leaves out thermal and zero-point expansion."], "on_the_method": {"known_error": "We have no test on crystals of molecules or on bands as narrow as its electrons' and holes', whose masses depend strongly on the functional, and whose real carriers often hop as small polarons."}}, "run_times": {"this_property": ["r²SCAN+rVV10 single point with band energies, 5 runs (72 atoms, 18 k-points): from 18 s (bands at 1 k-point) to 2.5 min (bands at 320 k-points) on 16 vCPUs, summing to 7.0 min.", "BoltzTraP2, band interpolation and Boltzmann transport (72 atoms, 3 bands, 164 irreducible k-points): 2 s on 4 vCPUs (Intel Xeon).", "Together these used 1.9 vCPU-hours."]}}